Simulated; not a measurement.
{"formula": "Y3TaPd12", "space_group": "P4/mmm", "property": "relaxed structure and formation energy", "method": {"name": "r²SCAN", "program": "dft", "known_error": "On alloys and other crystals with few anions or none in our tests, it missed measured formation enthalpies by 0.05 eV per atom and volumes by 1.5% on average. Its competing phases and elements may have used any of our builds. Put on one zero, their energies agreed within 0.13 meV per atom in nine of ten, but about one magnetic run in fifty ended in another state."}, "notes": ["A learned potential took the relaxation's first steps, and DFT finished it. No distortion of lower symmetry was looked for, except any that an order of spins or orbitals brings, so the crystal may be unstable against one.", "The values with spin–orbit coupling rest on a further run, with no atom moved. All the others leave it out.", "The hull is built from a list of measured and predicted phases of these elements, in the same method. Most of those were relaxed by a learned potential and then loosely by DFT, which in a few left the potential's cell as it was.", "In our tests the cohesive energies of 22 transition metals missed by 0.4 eV per atom on average, and a compound carries its elements' errors in proportion.", "The states at the Fermi level are averaged over about 0.1 eV.", "A label such as Y1 counts that element's sites, in the structure's order.", "The formation energy is relative to hcp Y (ferromagnetic in r²SCAN, unlike the real metal; the moments lower that metal by about 40 meV per Y atom), bcc Ta and fcc Pd (ferromagnetic in r²SCAN, unlike the real metal; the moments lower that metal by about 10 meV per Pd atom).", "Our list of phases has no other structure of this formula, so none was compared."], "structure": {"cell": {"a": 4.046, "c": 16.252}, "sites": [["Y", "1a", 0, 0, 0], ["Y", "2g", 0, 0, 0.2514], ["Ta", "1b", 0, 0, 0.5], ["Pd", "1c", 0.5, 0.5, 0], ["Pd", "1d", 0.5, 0.5, 0.5], ["Pd", "2h", 0.5, 0.5, 0.258], ["Pd", "4i", 0, 0.5, 0.1281], ["Pd", "4i", 0, 0.5, 0.3867]], "relaxed_in": "r²SCAN", "before_relaxation": {"source": "a calculated one from the Alexandria database", "space_group": "P4/mmm", "cell": {"a": 4.09, "c": 16.352}, "sites": [["Y", "1a", 0, 0, 0], ["Y", "2g", 0, 0, 0.251], ["Ta", "1b", 0, 0, 0.5], ["Pd", "1c", 0.5, 0.5, 0], ["Pd", "1d", 0.5, 0.5, 0.5], ["Pd", "2h", 0.5, 0.5, 0.2578], ["Pd", "4i", 0, 0.5, 0.128], ["Pd", "4i", 0, 0.5, 0.3866]]}}, "values": {"formation_energy_eV_per_atom": -0.795, "energy_above_hull_meV_per_atom": 0, "cohesive_energy_eV_per_atom": 5.14, "band_gap_eV": 0.0, "states_at_fermi_level_per_eV_per_atom": 0.18, "unenhanced_sommerfeld_coefficient_mJ_per_K2_per_mol_of_atoms": 0.43, "density_g_per_cm3": 10.76, "volume_Å3_per_atom": 16.63, "magnetic_order": "none", "formation_energy_with_spin_orbit_eV_per_atom": -0.791, "band_gap_with_spin_orbit_eV": 0.0, "states_at_fermi_level_with_spin_orbit_per_eV_per_atom": 0.18, "dimensions_of_bonding": 3, "is_polar": false, "nearest_neighbours_Å": {"Pd–Pd": 2.74, "Ta–Pd": 2.74, "Y–Pd": 2.85}, "neighbours": {"Y1 and Y2": "12 Pd at 2.85 to 2.99 Å [cuboctahedron]", "Ta": "12 Pd (8 at 2.74 and 4 at 2.86 Å) [cuboctahedron]", "Pd1, Pd3 and Pd4": "4 Y at 2.85 to 2.90 Å and 8 Pd at 2.86 to 2.92 Å [cuboctahedron]", "Pd2": "8 Pd at 2.74 Å and 4 Ta at 2.86 Å [cuboctahedron]", "Pd5": "2 Ta at 2.74 Å, 8 Pd (2 at 2.74, 4 at 2.86 and 2 at 2.91 Å) and 2 Y at 2.99 Å [cuboctahedron]"}, "lowest_mixture_of_other_formulas": [{"formula": "Y2TaPd9", "space_group": "P4/mmm", "share_of_atoms": 0.75, "formation_energy_eV_per_atom": -0.765, "structure_is_from": "Alexandria"}, {"formula": "YPd3", "space_group": "Pm-3m", "share_of_atoms": 0.25, "formation_energy_eV_per_atom": -0.883, "structure_is_from": "the Materials Project"}], "energy_above_that_mixture_meV_per_atom": 0}, "notes_on_the_results": {"notes": ["The relaxed crystal is itself among the listed phases, one from Alexandria.", "No lower state came from starting with parallel or opposed spins."]}, "run_times": {"relaxation_and_ground_state": ["The learned potential PET-MAD, first guess at the structure, which DFT may not use (16 atoms): 13 s on 4 vCPUs (Intel Xeon).", "r²SCAN single point, 5 runs (16 atoms): from 10 s (144 k-points, light settings) to 27 s (144 k-points, spin-polarised, light settings) on 4 vCPUs, summing to 92 s.", "r²SCAN single point, 4 runs: from 18 s (16 atoms, 864 k-points) to 26 s (32 atoms, 72 k-points, spin-polarised, light settings) on 16 vCPUs, summing to 92 s.", "r²SCAN relaxation, 2 runs (16 atoms): 13 s (243 k-points, 5 steps) and 18 s (864 k-points, 4 steps) on 16 vCPUs (AMD EPYC).", "r²SCAN single point with band energies (16 atoms, 196 k-points, bands at 103 k-points): 16 s on 16 vCPUs (AMD EPYC).", "r²SCAN single point with density of states (16 atoms, 98 k-points, 784-point k-mesh for the density of states): 10 s on 16 vCPUs (AMD EPYC).", "r²SCAN+SOC single point with density of states (16 atoms, 98 k-points, 784-point k-mesh for the density of states): 44 s on 16 vCPUs (Intel Xeon).", "Together these used 58 vCPU-minutes."]}}